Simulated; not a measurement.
{"formula": "C5H5O3N", "space_group": "P-1", "property": "refractive index and optical absorption", "method": {"name": "r²SCAN+rVV10 by independent particles, moved to HSE06's gap, without excitons, local fields, phonons or spin–orbit coupling", "program": "dft", "known_error": "In our tests on three crystals of molecules or rare-gas atoms the refractive index was 6 to 9% too high, partly because their relaxed cells are denser than the measured ones."}, "notes": ["Local fields, which are strong in a molecule or a molecular ion, would lower the index most along its bonds, and can halve the birefringence, though they hardly changed a carbonate's.", "The onsets rest on HSE06's gap, which is too narrow in such crystals, and leave out excitons, which lower a real edge and so take back much of that error, or reverse it. In our two tests, that gap lay 0.3 and 0.4 eV above the measured edge of absorption.", "Coordinates of k are in the reciprocal axes of the conventional cell.", "The remaining notes are on the crystal's structure and ground state.", "In a crystal of molecules, the gap in r²SCAN+rVV10 was typically 35 to 45% narrower than by G₀W₀ in our tests."], "values": {"refractive_index_at_long_wavelengths": 1.71, "electronic_permittivity": 2.91, "refractive_index_at_589_nm": 1.74, "refractive_index_at_589_nm_by_polarisation": {"at 50° from a": 1.48, "at 31° from b": 1.81, "at 53° from c": 1.9}, "birefringence_at_long_wavelengths": 0.384, "birefringence_at_589_nm": 0.418, "abbe_number": 31, "onset_of_direct_absorption_at_1_per_μm_eV": 4.7, "onset_above_band_gap_eV": 0.14, "onset_of_direct_absorption_at_10_per_μm_eV": 4.75, "direct_absorption_at_589_nm_per_μm": 0, "efficiency_of_an_ideal_solar_cell_0.5_μm_thick_by_direct_absorption_percent": 0.0}, "structure": {"cell": {"a": 4.72, "b": 5.574, "c": 10.104, "alpha": 83.45, "beta": 76.79, "gamma": 78.32}, "sites": [["C", "2i", 0.0199, 0.4633, 0.2411], ["C", "2i", 0.0517, 0.2827, 0.7941], ["C", "2i", 0.1986, 0.4495, 0.3311], ["C", "2i", 0.2452, 0.1555, 0.8861], ["C", "2i", 0.3524, 0.2473, 0.4108], ["H", "2i", 0.0483, 0.6852, 0.7957], ["H", "2i", 0.2325, 0.0951, 0.4307], ["H", "2i", 0.3684, 0.3088, 0.507], ["H", "2i", 0.4237, 0.82, 0.6454], ["H", "2i", 0.4808, 0.2118, 1.0063], ["O", "2i", 0.2319, 0.68, 0.3474], ["O", "2i", 0.3027, 0.9299, 0.9015], ["O", "2i", 0.3454, 0.3067, 0.9457], ["N", "2i", 0.0722, 0.8496, 0.2685]], "relaxed_in": "r²SCAN+rVV10", "starting_structure": "a measured one from the Crystallography Open Database"}, "ground_state": {"method": "r²SCAN+rVV10", "program": "dft", "energy_above_hull_meV_per_atom": 316, "magnetic_order": "none"}, "notes_on_the_results": {"notes": ["Every transition is moved up by 0.91 eV, which makes the least direct gap 4.70 eV, as in HSE06. The band gap in HSE06 is 4.56 eV, and without phonons nothing is absorbed between the two.", "The transition across r²SCAN+rVV10's least direct gap, at a point near k = (0.04, 0.01, −0.08), is weak: its Kane energy 2|p|²/m is 0.14 eV, as a mean over polarisations. The first transition at that point whose mean Kane energy is 1 eV or more lies 1.48 eV higher. But absorption is strong just above that gap, so the transition across the least direct gap doesn't describe the edge.", "Some polarisation reaches 1 per μm at 4.70 eV, and at 5.93 eV all of them do, a spread of 1.23 eV. The first polarisation lies nearly perpendicular to the ac plane and the last at 47° from c, 85° apart. In between, the strongest absorption falls back to 1.0 per μm, at 5.66 eV.", "Up to 12 eV, the mean ε₂, smoothed by 0.1 eV, has 5 peaks, of which the lowest in energy and the most prominent are 1.6 at 4.9 eV, 3.4 at 6.1 eV, 5.0 at 6.8 eV and 1.7 at 8.1 eV.", "The remaining notes are on the crystal's structure and ground state.", "Its volume ends 10% smaller than in the measured structure from which it began. The calculation leaves out thermal and zero-point expansion.", "Another structure of this formula, a measured one (COD 2223524) in space group P2_1/c, made of separate C₅H₅O₃N molecules whose atoms are bonded differently, lies 133 meV per atom below the crystal."]}, "run_times": {"this_property": ["HSE06 single point with band energies (28 atoms, 24 k-points, bands at 6 k-points): 15 s on 16 vCPUs (AMD EPYC).", "r²SCAN+rVV10 single point with independent-particle optics (28 atoms, 72 k-points, 113 bands, k·p interpolation between the k-points): 34 s on 16 vCPUs (AMD EPYC).", "r²SCAN+rVV10 single point with independent-particle optics (28 atoms, 72 k-points, 1 k-point for the optics, 42 empty bands): 13 s on 16 vCPUs (AMD EPYC).", "Together these used 17 vCPU-minutes."]}}